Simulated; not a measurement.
{"formula": "Sr4Ti3O10", "space_group": "I4/mmm", "property": "core-level shift in X-ray photoemission", "of": {"line": "O 1s", "reference": "IrO₂, in space group 136"}, "method": {"name": "r²SCAN without spin–orbit coupling, with a core electron taken out of one atom in a supercell of 153 atoms, and the valence electrons relaxed (ΔSCF). Our own script subtracts the reference crystal's result", "program": "VASP 6.6.1, with our DFT code and pydefect 0.10.1 for a charged supercell's images", "known_error": "In our tests on 16 lines of oxides with a gap, 11 shifts were 0.4 to 1.5 eV above the measured ones, by 1.1 on average, and the others, which were Ti's and those of the narrow-gap Bi₂O₂Se, were up to 0.8 below them."}, "notes": ["The hole leaves the supercell charged. The screening part includes a correction of +0.32 eV for its periodic images, with the electrons' permittivity of 5.0 to 5.2 that our DFT code gives in r²SCAN.", "Counted from the valence band's top, as the known error's measurements of such crystals are too, a shift tells as much of that top as of the atom's charge. Counted from the Fermi level, as most spectra are, the line would lie higher by up to that top's real distance from the conduction band. The top is r²SCAN's, whose error differs between kinds of state, so a small shift between two crystals with unlike tops may be the functional's.", "The sites of O are numbered as the structure lists them, and a value without a site is the mean over its atoms.", "A positive shift is a higher binding energy than the reference's. The initial-state part is from the level's depth in the ground state, and the screening part is positive where the hole is screened less well than in the reference. Satellites, vibrations and surfaces are left out.", "The level's depth is from the crystal's own cell, and the screening part from two runs of the supercell with the same settings, with the hole and without. There the hole's atom is a species of its own, and the others may have softer PAW files.", "The reference was calculated at its measured structure.", "The remaining notes are on the crystal's structure and ground state.", "The gap in r²SCAN is typically 20 to 30% too narrow, by our tests."], "structure": {"cell": {"a": 3.905, "c": 28.145}, "sites": [["Sr", "4e", 0, 0, 0.2976], ["Sr", "4e", 0, 0, 0.4315], ["Ti", "2a", 0, 0, 0], ["Ti", "4e", 0, 0, 0.1401], ["O", "4c", 0, 0.5, 0], ["O", "4e", 0, 0, 0.0694], ["O", "4e", 0, 0, 0.2093], ["O", "8g", 0, 0.5, 0.1389]], "relaxed_in": "r²SCAN", "starting_structure": "a calculated one from the Materials Project"}, "values": {"binding_energy_from_the_valence_band_top_eV": 527.75, "binding_energy_shift_eV": -2.25, "initial_state_part_eV": -3.46, "screening_part_eV": 1.22, "binding_energy_from_the_valence_band_top_by_site_eV": {"O1": 527.74, "O2": 527.58, "O3": 527.59, "O4": 527.93}, "binding_energy_shift_by_site_eV": {"O1": -2.26, "O2": -2.42, "O3": -2.41, "O4": -2.07}, "initial_state_part_by_site_eV": {"O1": -3.47, "O2": -3.59, "O3": -3.59, "O4": -3.33}, "screening_part_by_site_eV": {"O1": 1.21, "O2": 1.17, "O3": 1.18, "O4": 1.26}, "counted_from": "the valence band's top", "reference_counted_from": "the Fermi level"}, "ground_state": {"method": "r²SCAN", "program": "our DFT code", "energy_above_hull_meV_per_atom": 0, "magnetic_order": "none"}, "run_times": {"this_property": ["Our DFT code, r²SCAN DFPT permittivity and Born charges with their ground state (17 atoms, 81 k-points, 81-point k-mesh for the density and further k-points of its own for the field's response): 18 s on 16 vCPUs (AMD EPYC).", "pydefect, image-charge correction: 2 s on 4 vCPUs (AMD EPYC).", "Its runs, timed or not, include those on its reference."]}}